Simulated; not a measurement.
{"formula": "SrAg2Se2", "space_group": "R-3m", "property": "electric field gradients and quadrupole couplings", "method": {"name": "r²SCAN", "program": "dft", "known_error": "In our tests on 74 crystals, 83 quadrupole couplings of various elements lay typically 10% from the measured ones, and within 25% four times in five, though small ones can be far off."}, "notes": ["The gradients are for atoms at rest. Vzz is the tensor's principal value of largest size. A coupling is the size of eQVzz/h, for the isotope's tabulated quadrupole moment Q (Stone, IAEA, INDC(NDS)-0833, 2021).", "The remaining notes are on the crystal's structure and ground state.", "r²SCAN puts Cu's and Ag's filled d levels too high, so such a compound's gap is typically 0.6 to 1.1 eV too narrow, and can close."], "caution": "The crystal's structure or ground state is in some doubt; see the notes after the results.", "structure": {"cell": {"a": 4.336, "c": 22.178}, "sites": [["Ag", "6c", 0, 0, 0.2041], ["Sr", "3a", 0, 0, 0], ["Se", "6c", 0, 0, 0.4153]], "relaxed_in": "r²SCAN", "starting_structure": "a calculated one from the Alexandria database"}, "values": {"sites": {"Ag": {"Vzz_1e21_V_per_m2": 7.43, "asymmetry": 0.0}, "Sr": {"Vzz_1e21_V_per_m2": 0.75, "asymmetry": 0.0, "Vzz_axis": "along c", "isotope": "87Sr", "quadrupole_coupling_size_MHz": 5.55, "highest_NQR_line_MHz": 0.925}, "Se": {"Vzz_1e21_V_per_m2": -5.23, "asymmetry": 0.0}}}, "ground_state": {"method": "r²SCAN", "program": "dft", "energy_above_hull_meV_per_atom": 70, "magnetic_order": "none"}, "notes_on_the_results": {"notes": ["The remaining notes are on the crystal's structure and ground state.", "Another structure of this formula, one from OQMD in space group P-3m1, lies 69 meV per atom below the crystal."]}, "run_times": {"this_property": ["r²SCAN single point with electric field gradients (5 atoms, 392 k-points): 6 s on 4 vCPUs (AMD EPYC)."]}}